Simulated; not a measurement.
{"formula": "V5W2Cr2", "space_group": "P-1", "property": "relaxed structure and formation energy", "method": {"name": "r²SCAN", "program": "dft", "known_error": "On magnetic metals in our tests, it missed measured formation enthalpies by 0.08 eV per atom and volumes by 2% on average. Its competing phases and elements may have used any of our builds. Put on one zero, their energies agreed within 0.13 meV per atom in nine of ten, but about one magnetic run in fifty ended in another state."}, "notes": ["A learned potential took the relaxation's first steps, and DFT finished it. No distortion of lower symmetry was looked for, except any that an order of spins or orbitals brings, so the crystal may be unstable against one.", "The values with spin–orbit coupling rest on a further run, with no atom moved and the spins started along c. All the others leave it out.", "The hull is built from a list of measured and predicted phases of these elements, in the same method. Most of those were relaxed by a learned potential and then loosely by DFT, which in a few left the potential's cell as it was.", "In our tests the cohesive energies of 22 transition metals missed by 0.4 eV per atom on average, and a compound carries its elements' errors in proportion.", "The states at the Fermi level are averaged over about 0.1 eV.", "A label such as V1 counts that element's sites, in the structure's order.", "The formation energy is relative to bcc V, bcc W and antiferromagnetic bcc Cr.", "Our list of phases has no other structure of this formula, so none was compared.", "r²SCAN puts the magnetic metals Cr, Fe and Co too low in energy beside many of their compounds, so one that has been made can seem unstable, most of all where that element is among its competing phases. In our tests, the formation energies of CoSb, Co₂P, Zr₂Co, HfCo₂, FeGe, FeSi and Cr₃Si lay about 0.1 to 0.2 eV per atom above measured ones, but those of Pt's alloys with Cr or Fe (CrPt₃, FePt, FePt₃ and Fe₃Pt) lay about as far below.", "r²SCAN can give a metal moments that are too large, or that the real one lacks, and can choose the wrong order."], "structure": {"cell": {"a": 2.639, "b": 6.548, "c": 7.316, "alpha": 100.55, "beta": 89.84, "gamma": 97.43}, "sites": [["V", "1a", 0, 0, 0], ["V", "2i", 0.1087, 0.3342, 0.5506], ["V", "2i", 0.4448, 0.3295, 0.227], ["W", "2i", 0.224, 0.6717, 0.1158], ["Cr", "2i", 0.3356, 0.9959, 0.6594]], "relaxed_in": "r²SCAN", "before_relaxation": {"source": "a calculated one from the Alexandria database", "space_group": "P-1", "cell": {"a": 2.681, "b": 6.464, "c": 7.306, "alpha": 100.77, "beta": 90.05, "gamma": 97.94}, "sites": [["V", "1a", 0, 0, 0], ["V", "2i", 0.1075, 0.3257, 0.5489], ["V", "2i", 0.4459, 0.3253, 0.2284], ["W", "2i", 0.2276, 0.6738, 0.1175], ["Cr", "2i", 0.335, 0.9956, 0.6583]]}}, "values": {"formation_energy_eV_per_atom": 0.016, "energy_above_hull_meV_per_atom": 57, "cohesive_energy_eV_per_atom": 5.13, "band_gap_eV": 0.0, "states_at_fermi_level_per_eV_per_atom": 0.89, "unenhanced_sommerfeld_coefficient_mJ_per_K2_per_mol_of_atoms": 2.1, "density_g_per_cm3": 9.79, "volume_Å3_per_atom": 13.69, "magnetic_order": "antiferromagnetic", "kind_of_order_is_decided_in_this_method": true, "net_moment_μB_per_formula_unit": 0.0, "formation_energy_with_spin_orbit_eV_per_atom": 0.021, "band_gap_with_spin_orbit_eV": 0.0, "states_at_fermi_level_with_spin_orbit_per_eV_per_atom": 0.9, "dimensions_of_bonding": 3, "is_polar": false, "nearest_neighbours_Å": {"Cr–Cr": 2.49, "V–V": 2.52, "V–W": 2.59}, "neighbours": {"V1": "4 W (2 at 2.59 and 2 at 3.01 Å), 6 V (2 at 2.61, 2 at 2.64 and 2 at 3.01 Å) and 4 Cr (2 at 2.64 and 2 at 3.05 Å)", "V2": "8 V at 2.52 to 3.02 Å, 4 Cr (2 at 2.56 to 2.62 and 2 at 2.96 to 3.03 Å) and 2 W at 2.60 and 3.02 Å", "V3": "8 V at 2.52 to 3.02 Å, 2 Cr at 2.56 and 3.00 Å and 4 W (2 at 2.65, 1 at 3.06 and 1 at 3.07 Å)", "W": "8 V (4 at 2.59 to 2.65 and 4 at 3.01 to 3.07 Å), 2 Cr at 2.62 and 3.02 Å and 4 W (2 at 2.64, 1 at 2.69 and 1 at 3.08 Å)", "Cr": "4 Cr (1 at 2.49, 2 at 2.64 and 1 at 2.95 Å), 8 V (4 at 2.56 to 2.64 and 4 at 2.96 to 3.05 Å) and 2 W at 2.62 and 3.02 Å"}, "lowest_mixture_of_other_formulas": [{"formula": "V2W", "space_group": "P-3m1", "share_of_atoms": 0.619, "formation_energy_eV_per_atom": -0.06, "structure_is_from": "Alexandria"}, {"formula": "Cr", "share_of_atoms": 0.222}, {"formula": "V9W", "space_group": "P2_1/m", "share_of_atoms": 0.159, "formation_energy_eV_per_atom": -0.027, "structure_is_by_analogy": true}], "energy_above_that_mixture_meV_per_atom": 57}, "run_times": {"relaxation_and_ground_state": ["The learned potential PET-OMat, first guess at the structure, which DFT may not use (9 atoms): 9 s on 4 vCPUs (AMD EPYC).", "r²SCAN single point, 2 runs (9 atoms, spin-polarised): 22 s (84 k-points) and 32 s (81 k-points) on 4 vCPUs (AMD EPYC).", "r²SCAN single point, 37 runs: from 9 s (9 atoms, 400 k-points, light settings) to 91 s (18 atoms, 420 k-points, spin-polarised) on 16 vCPUs, summing to 18 min.", "r²SCAN relaxation, 9 runs: from 18 s (9 atoms, 330 k-points, 6 steps) to 2.6 min (18 atoms, 420 k-points, spin-polarised, 5 steps) on 16 vCPUs (AMD EPYC), summing to 10 min.", "r²SCAN single point (9 atoms, 330 k-points, spin-polarised, light settings): 2.8 min on 16 vCPUs (AMD EPYC).", "r²SCAN single point with band energies, 2 runs (18 atoms, 392 k-points, bands at 233 k-points, spin-polarised): 88 to 94 s each on 16 vCPUs (AMD EPYC).", "r²SCAN single point with density of states (18 atoms, 84 k-points, 672-point k-mesh for the density of states, spin-polarised): 44 s on 16 vCPUs (AMD EPYC).", "r²SCAN+SOC single point with density of states (18 atoms, 84 k-points, 672-point k-mesh for the density of states): 3.5 min on 16 vCPUs (AMD EPYC).", "Together these used 10 vCPU-hours."]}}